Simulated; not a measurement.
{"formula": "Sr2ZnPdO5", "space_group": "Cmc2_1", "property": "electric field gradients and quadrupole couplings", "method": {"name": "r²SCAN", "program": "dft", "known_error": "In our tests on 74 crystals, 83 quadrupole couplings of various elements lay typically 10% from the measured ones, and within 25% four times in five, though small ones can be far off."}, "notes": ["The gradients are for atoms at rest. Vzz is the tensor's principal value of largest size. A coupling is the size of eQVzz/h, for the isotope's tabulated quadrupole moment Q (Stone, IAEA, INDC(NDS)-0833, 2021). A site's number counts its element's sites in the structure's order.", "The remaining notes are on the crystal's structure and ground state.", "The gap of an oxide of Zn, Cd, In or tetravalent Sn in r²SCAN is often half the real one."], "structure": {"cell": {"a": 3.28, "b": 14.184, "c": 10.296}, "sites": [["Sr", "4a", 0, 0.0998, 0], ["Sr", "4a", 0, 0.1297, 0.3717], ["Zn", "4a", 0, 0.4496, 0.2193], ["Pd", "4a", 0, 0.2174, 0.6521], ["O", "4a", 0, 0.0723, 0.6232], ["O", "4a", 0, 0.2745, 0.0289], ["O", "4a", 0, 0.2989, 0.2735], ["O", "4a", 0, 0.358, 0.678], ["O", "4a", 0, 0.4989, 0.3881]], "relaxed_in": "r²SCAN", "starting_structure": "a calculated one from the Alexandria database"}, "values": {"sites": {"Sr1": {"Vzz_1e21_V_per_m2": -14.1, "asymmetry": 0.56, "isotope": "87Sr", "quadrupole_coupling_size_MHz": 104, "highest_NQR_line_MHz": 16.9}, "Sr2": {"Vzz_1e21_V_per_m2": -6.25, "asymmetry": 0.08, "isotope": "87Sr", "quadrupole_coupling_size_MHz": 46.1, "highest_NQR_line_MHz": 7.68}, "Zn": {"Vzz_1e21_V_per_m2": 12.8, "asymmetry": 0.36, "Vzz_axis": "at 90° to its shortest bond (to O)", "isotope": "67Zn", "quadrupole_coupling_size_MHz": 37.9, "highest_NQR_line_MHz": 11.1}, "Pd": {"Vzz_1e21_V_per_m2": null}, "O1": {"Vzz_1e21_V_per_m2": 7.65, "asymmetry": 0.69, "isotope": "17O", "quadrupole_coupling_size_MHz": 4.74, "highest_NQR_line_MHz": 1.32}, "O2": {"Vzz_1e21_V_per_m2": -14.8, "asymmetry": 0.48, "isotope": "17O", "quadrupole_coupling_size_MHz": 9.13, "highest_NQR_line_MHz": 2.63}, "O3": {"Vzz_1e21_V_per_m2": -12.5, "asymmetry": 0.58, "isotope": "17O", "quadrupole_coupling_size_MHz": 7.71, "highest_NQR_line_MHz": 2.19}, "O4": {"Vzz_1e21_V_per_m2": 16.2, "asymmetry": 0.13, "isotope": "17O", "quadrupole_coupling_size_MHz": 10.0, "highest_NQR_line_MHz": 2.99}, "O5": {"Vzz_1e21_V_per_m2": 6.19, "asymmetry": 0.18, "isotope": "17O", "quadrupole_coupling_size_MHz": 3.83, "highest_NQR_line_MHz": 1.14}}}, "ground_state": {"method": "r²SCAN", "program": "dft", "energy_above_hull_meV_per_atom": 63, "magnetic_order": "none"}, "notes_on_the_results": {"notes": ["In 10²¹ V/m², Vzz comes out as −10.2 (asymmetry 0.04) at Pd. That isn't given as a value, since it's what is left of large parts that cancel, on which our codes have disagreed."]}, "run_times": {"this_property": ["r²SCAN single point with electric field gradients (18 atoms, 180 k-points): 45 s on 4 vCPUs (AMD EPYC)."]}}